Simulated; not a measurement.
{"formula": "MgPd14Au", "space_group": "Amm2", "property": "orbital make-up of the electronic states", "method": {"name": "r²SCAN, with Löwdin's projections of the states", "program": "our DFT code", "known_error": "In our tests on 61 crystals, our DFT code and VASP agreed within 0.05 eV on a centre and 1 point on a share nine times in ten, but another choice of orbitals often changes a share by 10 to 60% of itself, and typically moves a centre by 0.1 eV, or by 0.3 for an early metal's d and 0.7 for a metal's p."}, "notes": ["Our DFT code projects the states on free atoms' orbitals, made orthogonal by Löwdin's method, and our own script averages over energy, so counts and shares are approximate.", "A shell's centre is the mean energy of the middle 80% of its filled states, over all its element's atoms, and its marks are the means around their 10% and 90% points. Its count includes its share of the bonds, so a formally empty shell has one too.", "Energies are from the Fermi level, and states are counted down to −12 eV. A shell may have gaps between its marks, so its centre is a mean and needn't be a level. Weight in a distant band can pull a mark far out, and the centre too.", "Densities of states are of both spins, and are converged to about 5%, except beside narrow peaks and in dips. Those at the Fermi level are averaged over about 0.1 eV, so beside a steep edge they take in its tail.", "The rest of the states lies in shells that aren't named, such as most elements' outer s, or in no orbital, as between the atoms. Most metals' empty p shells aren't projected on, so their neighbours' counts and shares take in part of that weight.", "These states are calculated without spin–orbit coupling, which would split Au 5d."], "caution": "The crystal's structure or ground state is in some doubt; see the notes after the results.", "values": {"filled_shells": {"Pd 4d": {"electrons_per_atom": 9.3, "centre_eV": -2.49, "lower_mark_eV": -4.6, "upper_mark_eV": -0.5}, "Au 5d": {"electrons_per_atom": 9.7, "centre_eV": -4.37, "lower_mark_eV": -5.4, "upper_mark_eV": -1.6}}, "states_at_the_fermi_level_per_eV_per_atom": 1.09, "mean_states_per_eV_per_atom_in_ranges_from_the_fermi_level": {"−1.5 to 0 eV": 1.68, "−0.3 to 0 eV": 1.51, "0 to 0.3 eV": 0.95, "0 to 1.5 eV": 0.41}, "shares_at_the_fermi_level_percent": {"Pd 4d": 91, "Au 5d": 2, "the rest": 7}, "states_at_the_fermi_level_per_eV_per_atom_of_its_element": {"Pd 4d": 1.13, "Au 5d": 0.27}}, "structure": {"cell": {"a": 9.137, "b": 5.538, "c": 9.592}, "sites": [["Mg", "2a", 0, 0, 0], ["Pd", "2b", 0.5, 0, 0.1678], ["Pd", "2b", 0.5, 0, 0.6676], ["Pd", "4c", 0.2494, 0, 0.8341], ["Pd", "4c", 0.251, 0, 0.333], ["Pd", "4d", 0, 0.2494, 0.2497], ["Pd", "4e", 0.5, 0.2497, 0.9175], ["Pd", "8f", 0.2507, 0.2485, 0.0838], ["Au", "2a", 0, 0, 0.4995]], "relaxed_in": "r²SCAN", "starting_structure": "a calculated one from the Alexandria database"}, "ground_state": {"method": "r²SCAN", "program": "our DFT code", "energy_above_hull_meV_per_atom": 19, "magnetic_order": "ferromagnetic", "kind_of_order_is_decided_in_this_method": false}, "notes_on_the_results": {"notes": ["Within 1.5 eV of the Fermi level the density of states, per eV and atom and averaged over about 0.1 eV, is highest (1.99) at −0.35 eV. Within 1.5 eV of the Fermi level it is lowest (0.23) at +0.90 eV.", "The remaining notes are on the crystal's structure and ground state.", "The magnetic order is undecided, since the lowest states are too close to rank with confidence. DFT often gives a metal weak moments that the real one lacks, so this one's may not be real."]}, "run_times": {"this_property": ["Our DFT code, r²SCAN single point with density of states (16 atoms, 256 k-points, 1,568-point k-mesh for the density of states, spin-polarised): 8.6 min on 16 vCPUs (Intel Xeon)."]}}